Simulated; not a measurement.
{"series": "added HBr, on bare tetragonal SrTiO₃(001), TiO₂-ended", "what_changes": "the coverage", "about": "These values are gathered from the members' own records, and the series may have further members that aren't given here. A pair of members is compared in the methods that have both. The methods disagree on it if two put it in opposite orders, each by more than any stated margin, and it's otherwise too close to tell if one is within that margin. Signs are counted likewise. A percentage is null where the mean size is within the margin. Agreement between methods doesn't show that they're right.", "quantities": [{"quantity": "the mean energy of HBr(g) → HBr(surface, split or whole), in eV", "methods_and_checks": ["r²SCAN+rVV10, on the lowest structures that a search on learned potentials and DFT's relaxations found. A mean or a change counts from the starting surface. RPBE, rev-vdW-DF2 and HSE06 are single points on the r²SCAN+rVV10 structures and lattice, and of those only rev-vdW-DF2 has dispersion. The cell keeps the untreated lattice, so a modified layer can be strained. Energies have no zero-point, thermal or spin–orbit terms, and none is a barrier. These values haven't been checked against measurements."], "members": [{"member": "0.8 per nm², or 1/4 for each (1×1) cell of the unreconstructed face (a tetragonal cell, with twice the cubic one's area)", "note": "The added atoms lie on the surface, and break none of its back bonds. Still whole: 0 of the 1 HBr.", "r²SCAN+rVV10": -2.0, "RPBE": -1.43, "rev-vdW-DF2": -1.78, "HSE06": -1.78}, {"member": "2.5 per nm², or 3/4 for each (1×1) cell of the unreconstructed face (a tetragonal cell, with twice the cubic one's area)", "note": "Back bonds broken in the cell: 4. Added atoms that lie beneath a neighbour, other than H on N, O or a halogen: 0. Still whole: 0 of the 3 HBr. New bonds among the surface's own atoms: 1 Ti–O. Formed, and still on the surface: 1 H₂O (1 bonded to an atom of the surface).", "r²SCAN+rVV10": -1.91, "RPBE": -1.22, "rev-vdW-DF2": -1.69, "HSE06": -1.67}, {"member": "5.0 per nm², or 3/2 for each (1×1) cell of the unreconstructed face (a tetragonal cell, with twice the cubic one's area)", "note": "Back bonds broken in the cell: 10. Added atoms that lie beneath a neighbour, other than H on N, O or a halogen: 0. Atoms other than H, N, O, S and halogens that lie over 1.2 Å from the starting places that they best match: 2 Sr (up to 3.9 Å; 2 lifted by over 1.5 Å, and at most 3.9). Still whole: 0 of the 6 HBr.", "r²SCAN+rVV10": -1.79, "RPBE": -1.24, "rev-vdW-DF2": -1.57, "HSE06": -1.61}, {"member": "7.4 per nm², or 9/4 for each (1×1) cell of the unreconstructed face (a tetragonal cell, with twice the cubic one's area)", "note": "Back bonds broken in the cell: 8. Added atoms that lie beneath a neighbour, other than H on N, O or a halogen: 0. Atoms other than H, N, O, S and halogens that lie over 1.2 Å from the starting places that they best match: 2 Sr (up to 4.0 Å; 2 lifted by over 1.5 Å, and at most 4.0). Still whole: 1 of the 9 HBr.", "r²SCAN+rVV10": -1.53, "RPBE": -0.87, "rev-vdW-DF2": -1.33, "HSE06": -1.28}, {"member": "9.9 per nm², or 3 for each (1×1) cell of the unreconstructed face (a tetragonal cell, with twice the cubic one's area)", "note": "Back bonds broken in the cell: 8. Added atoms that lie beneath a neighbour, other than H on N, O or a halogen: 0. Atoms other than H, N, O, S and halogens that lie over 1.2 Å from the starting places that they best match: 2 Sr (up to 4.0 Å; 2 lifted by over 1.5 Å, and at most 4.0). Still whole: 4 of the 12 HBr.", "r²SCAN+rVV10": -1.25, "RPBE": -0.65, "rev-vdW-DF2": -1.09, "HSE06": -1.0}], "agreement": {"margin": 0.03, "all methods": {"on_each_member's_sign": {"agree": 5, "disagree": 0}, "on_each_pair's_order": {"agree": 9, "disagree": 0, "too_close_to_tell": 1}}, "RPBE against r²SCAN+rVV10": {"on_each_member's_sign": {"agree": 5, "disagree": 0}, "on_each_pair's_order": {"agree": 9, "disagree": 0, "too_close_to_tell": 1}, "mean_difference": 0.614, "mean_absolute_difference_as_percent_of_the_mean_size": 36.2, "mean_absolute_difference_in_changes_between_members_as_percent_of_their_mean_size": 19.7}, "rev-vdW-DF2 against r²SCAN+rVV10": {"on_each_member's_sign": {"agree": 5, "disagree": 0}, "on_each_pair's_order": {"agree": 10, "disagree": 0}, "mean_difference": 0.204, "mean_absolute_difference_as_percent_of_the_mean_size": 12.0, "mean_absolute_difference_in_changes_between_members_as_percent_of_their_mean_size": 7.4}, "HSE06 against r²SCAN+rVV10": {"on_each_member's_sign": {"agree": 5, "disagree": 0}, "on_each_pair's_order": {"agree": 10, "disagree": 0}, "mean_difference": 0.228, "mean_absolute_difference_as_percent_of_the_mean_size": 13.4, "mean_absolute_difference_in_changes_between_members_as_percent_of_their_mean_size": 9.0}}}, {"quantity": "the rise of the vacuum level over the slab's inside, in eV", "methods_and_checks": [{"for": ["0.8 per nm², or 1/4 for each (1×1) cell of the unreconstructed face (a tetragonal cell, with twice the cubic one's area)"], "about": "r²SCAN+rVV10, on the lowest structures that a search on learned potentials and DFT's relaxations found. A mean or a change counts from the starting surface. RPBE, rev-vdW-DF2 and HSE06 are single points on the r²SCAN+rVV10 structures and lattice, and of those only rev-vdW-DF2 has dispersion. The cell keeps the untreated lattice, so a modified layer can be strained. Energies have no zero-point, thermal or spin–orbit terms, and none is a barrier. These values haven't been checked against measurements."}, {"for": ["2.5 per nm², or 3/4 for each (1×1) cell of the unreconstructed face (a tetragonal cell, with twice the cubic one's area)", "5.0 per nm², or 3/2 for each (1×1) cell of the unreconstructed face (a tetragonal cell, with twice the cubic one's area)", "7.4 per nm², or 9/4 for each (1×1) cell of the unreconstructed face (a tetragonal cell, with twice the cubic one's area)", "9.9 per nm², or 3 for each (1×1) cell of the unreconstructed face (a tetragonal cell, with twice the cubic one's area)"], "about": "r²SCAN+rVV10, on the lowest structures that a search on learned potentials and DFT's relaxations found. A mean or a change counts from the starting surface. RPBE, rev-vdW-DF2 and HSE06 are single points on the r²SCAN+rVV10 structures and lattice, and of those only rev-vdW-DF2 has dispersion. The cell keeps the untreated lattice, so a modified layer can be strained. Energies have no zero-point, thermal or spin–orbit terms, and none is a barrier. These values haven't been checked against measurements. A rebuilt layer's shift of levels depends on the structure that its search ended in, which all the methods share. In 76 such layers a second search moved it by a mean 22% (0.24 eV) in r²SCAN+rVV10, and by up to 2 eV, with a change of sign. It moved 78 plain overlayers' shifts by a mean 4%, and seven of those by 0.05 to 0.5 eV."}], "members": [{"member": "0.8 per nm², or 1/4 for each (1×1) cell of the unreconstructed face (a tetragonal cell, with twice the cubic one's area)", "r²SCAN+rVV10": 0.66, "RPBE": 0.66, "rev-vdW-DF2": 0.6, "HSE06": 0.7}, {"member": "2.5 per nm², or 3/4 for each (1×1) cell of the unreconstructed face (a tetragonal cell, with twice the cubic one's area)", "r²SCAN+rVV10": 1.08, "RPBE": 1.09, "rev-vdW-DF2": 0.96, "HSE06": 1.15}, {"member": "5.0 per nm², or 3/2 for each (1×1) cell of the unreconstructed face (a tetragonal cell, with twice the cubic one's area)", "r²SCAN+rVV10": 1.3, "RPBE": 1.34, "rev-vdW-DF2": 1.17, "HSE06": 1.34}, {"member": "7.4 per nm², or 9/4 for each (1×1) cell of the unreconstructed face (a tetragonal cell, with twice the cubic one's area)", "r²SCAN+rVV10": 1.07, "RPBE": 1.08, "rev-vdW-DF2": 0.88, "HSE06": 1.14}, {"member": "9.9 per nm², or 3 for each (1×1) cell of the unreconstructed face (a tetragonal cell, with twice the cubic one's area)", "rev-vdW-DF2": 1.01, "HSE06": 1.28}]}, {"quantity": "the energy to take off H₂O(g), in eV", "methods_and_checks": ["r²SCAN+rVV10. Each value is one local removal from the lowest structure that a search found, with ligands from within 5 Å. What stays behind was only relaxed, so a value is an upper bound, and can jump by several eV between members with the atom that was within reach and how well its hole heals. All the methods share those structures, so their agreement doesn't make such a jump a trend in etching. None has been checked against a measurement. RPBE, rev-vdW-DF2 and HSE06 are single points on the r²SCAN+rVV10 structures and lattice, and of those only rev-vdW-DF2 has dispersion. The cell keeps the untreated lattice, so a modified layer can be strained. Energies have no zero-point, thermal or spin–orbit terms, and none is a barrier."], "members": [{"member": "2.5 per nm², or 3/4 for each (1×1) cell of the unreconstructed face (a tetragonal cell, with twice the cubic one's area)", "note": "Bonds cut: 1 Ti–O. It had 2 of its 2 ligands already.", "r²SCAN+rVV10": 1.71, "RPBE": 0.97, "rev-vdW-DF2": 1.52, "HSE06": 1.44}, {"member": "5.0 per nm², or 3/2 for each (1×1) cell of the unreconstructed face (a tetragonal cell, with twice the cubic one's area)", "note": "Bonds cut: 1 Sr–O, 2 Ti–O and 1 O–H. It had 1 of its 2 ligands, and took 1 from other atoms. With the rest in its lowest known form it would be 1.39 eV in r²SCAN+rVV10.", "r²SCAN+rVV10": 1.62, "RPBE": 0.77, "rev-vdW-DF2": 1.38, "HSE06": 1.25}, {"member": "7.4 per nm², or 9/4 for each (1×1) cell of the unreconstructed face (a tetragonal cell, with twice the cubic one's area)", "note": "Bonds cut: 1 Sr–O, 2 Ti–O and 1 O–H. It had 1 of its 2 ligands, and took 1 from other atoms. With the rest in its lowest known form it would be 2.09 eV in r²SCAN+rVV10.", "RPBE": 1.11, "rev-vdW-DF2": 1.9, "HSE06": 1.74}, {"member": "9.9 per nm², or 3 for each (1×1) cell of the unreconstructed face (a tetragonal cell, with twice the cubic one's area)", "note": "Bonds cut: 1 Sr–O, 2 Ti–O and 1 O–H. It had 1 of its 2 ligands, and took 1 from other atoms.", "RPBE": 1.11, "rev-vdW-DF2": 1.91, "HSE06": 1.73}]}, {"quantity": "the energy to take off SrBr₂(g), in eV", "methods_and_checks": ["r²SCAN+rVV10. Each value is one local removal from the lowest structure that a search found, with ligands from within 5 Å. What stays behind was only relaxed, so a value is an upper bound, and can jump by several eV between members with the atom that was within reach and how well its hole heals. All the methods share those structures, so their agreement doesn't make such a jump a trend in etching. None has been checked against a measurement. RPBE, rev-vdW-DF2 and HSE06 are single points on the r²SCAN+rVV10 structures and lattice, and of those only rev-vdW-DF2 has dispersion. The cell keeps the untreated lattice, so a modified layer can be strained. Energies have no zero-point, thermal or spin–orbit terms, and none is a barrier."], "members": [{"member": "5.0 per nm², or 3/2 for each (1×1) cell of the unreconstructed face (a tetragonal cell, with twice the cubic one's area)", "note": "Bonds cut: 3 Sr–O and 4 Sr–Br. It had 2 of its 2 ligands already.", "r²SCAN+rVV10": 4.83, "RPBE": 2.41, "rev-vdW-DF2": 4.36, "HSE06": 3.65}, {"member": "7.4 per nm², or 9/4 for each (1×1) cell of the unreconstructed face (a tetragonal cell, with twice the cubic one's area)", "note": "Bonds cut: 2 Sr–O, 4 Sr–Br, 1 Br–H and 1 Ti–Br. It had 2 of its 2 ligands already.", "r²SCAN+rVV10": 3.92, "RPBE": 1.72, "rev-vdW-DF2": 3.51, "HSE06": 2.93}, {"member": "9.9 per nm², or 3 for each (1×1) cell of the unreconstructed face (a tetragonal cell, with twice the cubic one's area)", "note": "Bonds cut: 2 Sr–O, 5 Sr–Br and 2 Br–H. It had 2 of its 2 ligands, but by the net change it left 1 of those behind, and took 1 from other atoms.", "RPBE": 2.04, "rev-vdW-DF2": 3.51, "HSE06": 3.06}]}, {"quantity": "the energy to take off TiBr₄(g), in eV", "methods_and_checks": ["r²SCAN+rVV10. Each value is one local removal from the lowest structure that a search found, with ligands from within 5 Å. What stays behind was only relaxed, so a value is an upper bound, and can jump by several eV between members with the atom that was within reach and how well its hole heals. All the methods share those structures, so their agreement doesn't make such a jump a trend in etching. None has been checked against a measurement. RPBE, rev-vdW-DF2 and HSE06 are single points on the r²SCAN+rVV10 structures and lattice, and of those only rev-vdW-DF2 has dispersion. The cell keeps the untreated lattice, so a modified layer can be strained. Energies have no zero-point, thermal or spin–orbit terms, and none is a barrier."], "members": [{"member": "5.0 per nm², or 3/2 for each (1×1) cell of the unreconstructed face (a tetragonal cell, with twice the cubic one's area)", "note": "Bonds cut: 5 Ti–O, 3 Ti–Br and 5 Sr–Br. It had none of its 4 ligands, and took 4 from other atoms. With the rest in its lowest known form it would be 5.82 eV in r²SCAN+rVV10.", "r²SCAN+rVV10": 6.77, "RPBE": 2.95, "rev-vdW-DF2": 5.78, "HSE06": 5.04}, {"member": "7.4 per nm², or 9/4 for each (1×1) cell of the unreconstructed face (a tetragonal cell, with twice the cubic one's area)", "note": "Bonds cut: 5 Ti–O, 4 Ti–Br, 3 Sr–Br and 1 Br–H. It had 1 of its 4 ligands, but by the net change it left 1 of those behind, and took 4 from other atoms.", "r²SCAN+rVV10": 4.49, "RPBE": 0.84, "rev-vdW-DF2": 3.8, "HSE06": 2.75}, {"member": "9.9 per nm², or 3 for each (1×1) cell of the unreconstructed face (a tetragonal cell, with twice the cubic one's area)", "note": "Bonds cut: 5 Ti–O, 3 Ti–Br, 4 Sr–Br and 2 Br–H. It had 1 of its 4 ligands, but by the net change it left 1 of those behind, and took 4 from other atoms. With the rest in its lowest known form it would be 3.18 eV in r²SCAN+rVV10.", "RPBE": 0.58, "rev-vdW-DF2": 3.95, "HSE06": 2.94}]}]}